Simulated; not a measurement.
{"formula": "Y6TeO12", "space_group": "R-3", "property": "barrier to an ion's migration", "of": {"ion": "Y", "charge": 3, "mechanism": "vacancy", "path": "the easiest"}, "method": {"name": "HSE06 in a supercell, on paths from nudged elastic bands in the learned potential PET-MAD", "program": "The DFT code, with UPET 0.3.1 and ASE 3.30 for the paths", "known_error": "In our tests on 21 barriers of charged defects in insulators, nearly all of them vacancies, HSE06 missed the measured one by 0.16 eV on average and was too low in 17, where r²SCAN missed by 0.13 eV; none of those had a charge of over 2, for which supercells err more; the highest of those barriers is about 2.7 eV."}, "notes": ["The barrier is the least energy, above the lowest form of one isolated vacancy, at which the hops that were found join into an endless path. The energy to make the vacancy, its binding to other defects, and zero-point motion are left out.", "The supercell has 57 atoms and repeats every 9.3 Å, with the crystal's lattice held. The vacancy is made by removing Y³⁺, against a uniform background charge, so no polaron goes with it. A real vacancy may take a lower charge than that. The lattice is r²SCAN's, and HSE06's own could give another barrier. The potential has no notion of charge, so its own energies may be those of another charge.", "The potential's own figures come from structures that the learned potential PET-MAD relaxed and DFT didn't. The potential was trained on r²SCAN, and has no notion of charge.", "HSE06 samples the supercell's whole zone with one special k-point.", "Within one search, any second potential only recalculates the energies, with no atom moved, and its figures aren't given here.", "Fixed settings of the search for hops, unless a run says otherwise: BFGS relaxes the defect's forms to 0.015 eV/Å or for 150 steps, whichever comes first. Each hop is first relaxed halfway along, in up to 5 of the roomiest ways past the atoms in between. Only hops that may bear on a barrier, and a few more, get a band, by one of those ways. Another way gets one only if its middle lies below that band's top, so a lower way can be missed. A band starts with 5 to 9 images between its ends, and has springs of 1 eV/Å² and the improved tangent. FIRE moves it to 0.3 eV/Å or for 25 steps, and then, with its top image climbing and looser limits for the others, to 0.04 eV/Å or for 80 steps. A band that passes a resting place is split there. A top image that hasn't settled is then moved on its own, by BFGS. A hop is given up if its ends relax to other places, if over 0.12 eV/Å is left on its top image, or if an atom jumps over 2.2 Å between images. In a larger cell BFGS relaxes each form and saddle to 0.01 eV/Å or for 110 steps, with a saddle kept from moving along its unstable mode, or along its band if none is found. It counts as lost there if its fastest atom's distance to one of its 4 nearest neighbours changes by over 0.3 Å. Any band still running 120 minutes into the search is stopped, and so is any relaxation at 180 minutes.", "Fixed settings of the denser bands in PET-MAD: up to 12 hops that still have no saddle, and may decide the easiest path or the barrier that was asked for, get such bands from two starts, and keep the lower. Those have 7 to 35 images between their ends, whatever number the run has set, and springs of 5 eV/Å². FIRE moves them whole for up to 250 steps, and only then do their top images climb, by BFGS. They are given up 220 minutes into the search, and in this potential the search's other two limits on time are 180 minutes longer than usual.", "Fixed settings of DFT's correction of a hop: it takes up to 10 quasi-Newton steps, which start from the potential's force constants and move no atom over 0.2 Å. They end once the next is predicted to change the energy by under 0.02 eV, or 0.06 after the last that is allowed, and that change is added. A saddle whose first forces reach 0.15 eV/Å (rms) is also tested by a step off it, if any step is left. HSE06 takes its own such steps after the semilocal functional's, from that one's geometry and force constants wherever it has settled the cell.", "The values leave out spin–orbit coupling.", "The remaining notes are on the crystal's structure and ground state.", "The gap in r²SCAN is typically 20 to 30% too narrow, by our tests."], "caution": "Some of these results are doubtful; see the notes after them.", "structure": {"cell": {"a": 9.784, "c": 9.333}, "sites": [["Y", "18f", 0.0415, 0.2532, 0.6441], ["Te", "3a", 0, 0, 0], ["O", "18f", 0.0318, 0.2241, 0.4011], ["O", "18f", 0.0408, 0.185, 0.8888]], "relaxed_in": "r²SCAN", "starting_structure": "a calculated one from the Materials Project"}, "values": {"barrier_eV": 2.76, "path_crosses_the_crystal": "in all three directions", "hops_calculated_in_DFT": [{"between": "two Y sites", "length_Å": 3.99, "direction": "along ⟨1 −2 0⟩", "saddle_above_the_lowest_form_eV": 2.2}, {"between": "two Y sites", "length_Å": 3.6, "saddle_above_the_lowest_form_eV": 2.76}, {"between": "two Y sites", "length_Å": 3.54, "saddle_above_the_lowest_form_eV": 3.02}, {"between": "two Y sites", "length_Å": 3.63, "saddle_above_the_lowest_form_eV": 3.44}, {"between": "two Y sites", "length_Å": 4.13, "saddle_above_the_lowest_form_eV": 3.98}], "energy_above_the_lowest_form_eV": {"the plain vacancy": 0.0, "the form that turned up along a path": 3.73}, "neighbours_of_the_moving_ion": {"at_the_limiting_saddle": "3 O at 2.05 to 2.26 Å", "nearest_other_atom_there": "O at 2.55 Å", "nearest_O_there_had_they_not_moved": "1.73 to 2.10 Å", "nearest_O_when_it_is_on_its_lattice_site": "6 at 2.19 to 2.44 Å"}, "by_the_learned_potential_alone": {"barrier_without_size_correction_eV": null, "energies_along_the_limiting_hop_without_size_correction_eV": [1.15, 1.54, 2.38, 3.39, 3.77, 4.03, 3.22, 1.65, 1.15], "limiting_hop_bows_by_Å": 0.7}}, "ground_state": {"method": "r²SCAN", "program": "dft", "energy_above_hull_meV_per_atom": 0, "magnetic_order": "none"}, "notes_on_the_results": {"notes": ["As the potential relaxes it in this supercell, without DFT, the vacancy can rest in several forms. The lowest turned up only along one of the paths, and is on a single site. Another, which is 0.40 eV higher, is on a single site too, with the atoms round it relaxed differently. As DFT relaxed the plain vacancy, an atom moved 0.8 Å, so its energy may be another form's.", "The potential, which knows no charge, moves atoms of another element by over 0.7 Å, so DFT also started the charged vacancy without that move. The two starts ended differently for 1 of the 2 forms that were tested. At its last step, settled or not, the one without the move lay about as low as the lowest form in HSE06.", "The potential's figures are counted from its own lowest form, which it puts 0.40 eV below the one that is lowest in HSE06.", "The barrier isn't corrected for the strain between the defect and its periodic copies, which is often worth 0.1 eV. The potential's correction, from a cell of 171 atoms (13.5 Å), wasn't applied, since the potential misses HSE06's energy for a form or saddle here by over 0.2 eV. With the larger cell's energies, the potential's own barrier would go from 4.03 to 2.48 eV. No elastic band was run there, and its forms and saddles were only relaxed again, so one of them may have turned into another. By a sum over point charges, the charge's interaction with its copies makes the barrier too high by about 1.8 eV divided by the static permittivity, which wasn't calculated.", "For comparison, r²SCAN by the DFT code puts the limiting saddle 2.83 eV above the same form of the vacancy, in the same supercell, where HSE06 has 2.76.", "On the vacancy as r²SCAN had relaxed it, HSE06 found forces of 0.21 eV/Å (rms), and took 1 step, which moved atoms by up to 0.04 Å. On the saddle as r²SCAN had relaxed it, HSE06 found forces of 0.16 eV/Å (rms), and took 1 step, which moved atoms by up to 0.05 Å.", "The potential's own barrier has no value, since the top of a hop that may decide the barrier changes from 4.03 to 2.48 eV between supercells of 57 and 171 atoms. Taken as they stand, its energies give 4.03 eV in this supercell. The potential's own barrier is rough, as any over 3 eV is, since a potential learns few cells that are so squeezed.", "The search follows a limited number of forms and hops, and can miss a lower path. Of 6 candidate hops, all were followed to a saddle, and 1 of those proved to be several hops in a row."]}, "run_times": {"this_property": ["HSE06 single point, 25 runs: from 11 s (19 atoms, 3×3×3 k-mesh) to 29 s (56 atoms, 1 k-point, charged cell) on 16 vCPUs, summing to 10 min.", "The learned potential PET-MAD, relaxations and nudged elastic bands for a vacancy's hops, then single points of the smaller cell in PET-OMat (56 atoms, at least 6 paths, minima and saddles relaxed again with 170 atoms): 15 min on 16 vCPUs (AMD EPYC).", "The learned potential PET-MAD, finite-difference Hessian to precondition DFT's steps, 9 runs (56 atoms): 34 to 80 s each on 4 vCPUs, summing to 7.4 min.", "r²SCAN single point, 3 runs (56 atoms, 1 k-point, charged cell): 15 to 16 s each on 4 vCPUs (AMD EPYC), summing to 47 s.", "r²SCAN single point, 60 runs (56 atoms, 1 k-point, charged cell): 10 to 18 s each on 4 vCPUs (AMD EPYC), summing to 13 min.", "Together these used 8.0 vCPU-hours."]}}